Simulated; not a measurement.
{"formula": "La3Ga4Al4", "space_group": "Immm", "property": "relaxed structure and formation energy", "method": {"name": "r²SCAN", "program": "dft", "known_error": "On alloys and other crystals with few anions or none in our tests, it missed measured formation enthalpies by 0.05 eV per atom and volumes by 1.5% on average. Its competing phases and elements may have used any of our builds. Put on one zero, their energies agreed within 0.13 meV per atom in nine of ten, but about one magnetic run in fifty ended in another state."}, "notes": ["A learned potential took the relaxation's first steps, and DFT finished it. No distortion of lower symmetry was looked for, except any that an order of spins or orbitals brings, so the crystal may be unstable against one.", "The hull is built from a list of measured and predicted phases of these elements, in the same method. Most of those were relaxed by a learned potential and then loosely by DFT, which in a few left the potential's cell as it was.", "The states at the Fermi level are averaged over about 0.1 eV.", "A label such as La1 counts that element's sites, in the structure's order.", "The formation energy is relative to double hcp La, α-Ga and fcc Al.", "Our list of phases has no other structure of this formula, so none was compared."], "values": {"formation_energy_eV_per_atom": -0.646, "energy_above_hull_meV_per_atom": 0, "cohesive_energy_eV_per_atom": 4.06, "band_gap_eV": 0.0, "states_at_fermi_level_per_eV_per_atom": 0.31, "unenhanced_sommerfeld_coefficient_mJ_per_K2_per_mol_of_atoms": 0.74, "density_g_per_cm3": 5.4, "volume_Å3_per_atom": 22.44, "magnetic_order": "none", "dimensions_of_bonding": 3, "is_polar": false, "nearest_neighbours_Å": {"Ga–Al": 2.49, "Ga–Ga": 2.49, "La–Al": 3.3, "La–Ga": 3.31}, "neighbours": {"La1": "4 Al at 3.30 Å and 8 Ga at 3.33 Å", "La2": "6 Ga (4 at 3.31 and 2 at 3.36 Å) and 8 Al (4 at 3.36, 2 at 3.44 and 2 at 3.47 Å)", "Ga1": "1 Ga at 2.49 Å, 2 Al at 2.49 Å and 6 La (4 at 3.33 and 2 at 3.36 Å)", "Ga2": "5 Al (1 at 2.52, 2 at 2.64 and 2 at 2.65 Å) and 4 La at 3.31 Å", "Al1": "4 Ga (2 at 2.64 and 2 at 2.65 Å), 4 Al at 3.09 Å and 4 La (2 at 3.44 and 2 at 3.47 Å) [distorted cuboctahedron]", "Al2": "3 Ga (2 at 2.49 and 1 at 2.52 Å) and 6 La (2 at 3.30 and 4 at 3.36 Å)"}, "lowest_mixture_of_other_formulas": [{"formula": "LaAl3", "space_group": "P6_3/mmc", "share_of_atoms": 0.364, "formation_energy_eV_per_atom": -0.481, "structure_is_from": "the Materials Project"}, {"formula": "LaGa2Al", "space_group": "C2/m", "share_of_atoms": 0.364, "formation_energy_eV_per_atom": -0.667, "structure_is_by_analogy": true}, {"formula": "LaGa2", "space_group": "P6/mmm", "share_of_atoms": 0.273, "formation_energy_eV_per_atom": -0.819, "structure_is_from": "the Materials Project"}], "energy_above_that_mixture_meV_per_atom": -5}, "structure": {"cell": {"a": 4.398, "b": 4.344, "c": 25.846}, "sites": [["La", "2a", 0, 0, 0], ["La", "4j", 0.5, 0, 0.3537], ["Ga", "4i", 0, 0, 0.4519], ["Ga", "4j", 0.5, 0, 0.1925], ["Al", "4i", 0, 0, 0.2497], ["Al", "4j", 0.5, 0, 0.0951]], "relaxed_in": "r²SCAN", "before_relaxation": {"source": "a calculated one from the Alexandria database", "space_group": "Immm", "cell": {"a": 4.366, "b": 4.373, "c": 26.013}, "sites": [["La", "2a", 0, 0, 0], ["La", "4j", 0.5, 0, 0.3537], ["Ga", "4i", 0, 0, 0.4518], ["Ga", "4j", 0.5, 0, 0.192], ["Al", "4i", 0, 0, 0.25], ["Al", "4j", 0.5, 0, 0.0947]]}}, "notes_on_the_results": {"notes": ["The relaxed crystal is itself among the listed phases, one from Alexandria.", "No moments survive from a start with parallel spins."]}, "run_times": {"relaxation_and_ground_state": ["The learned potential PET-MAD, first guess at the structure, which DFT may not use (11 atoms): 9 s on 4 vCPUs (AMD EPYC).", "r²SCAN single point, 3 runs (11 atoms): from 11 s (128 k-points, light settings) to 19 s (49 k-points, spin-polarised) on 4 vCPUs (AMD EPYC), summing to 47 s.", "r²SCAN single point (11 atoms, 400 k-points): 14 s on 16 vCPUs (AMD EPYC).", "r²SCAN relaxation, 2 runs (11 atoms, 4 steps): 9 s (144 k-points) and 16 s (400 k-points) on 16 vCPUs (AMD EPYC).", "r²SCAN single point with band energies (11 atoms, 200 k-points, bands at 171 k-points): 16 s on 16 vCPUs (AMD EPYC).", "Together these used 18 vCPU-minutes."]}}